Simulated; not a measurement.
{"material": "amorphous Ti₀.₆Al₀.₄O₁.₈ on Si", "family": "amorphous insulators on silicon, germanium and other cubic channels", "design": {"channel": "Si", "host": "Ti", "guest": "Al", "share": 0.4, "nitrogen": 0}, "what": "one cell of amorphous Ti₀.₆Al₀.₄O₁.₈", "formula": "Al16Ti24O72", "method": "Quenched from the melt with the learned potential PET-MAD, which also gave the vibrations, and relaxed with its cell in r²SCAN (our DFT code). The gap with vibrations is from one snapshot, so its difference from the gap at rest is noisy. A gap is at Γ. It passes over one filled level for every 20 anions, and up to as many empty ones that are spread over fewer than ten atoms. The optical permittivity is from r²SCAN in VASP.", "check_against_measurements": {"summary": "This method failed its check, against internal photoemission from one group on 12 channels and photoemission from seven groups on silicon. Between channels, a change in the insulator's conduction edge over the channel's valence edge was 0.68 eV off (root mean square), where 0.5 was allowed and predicting no change gives 0.70. A change of insulator was 0.69 eV off for electrons, against 0.64, and 0.87 for holes, against 0.92. Without silica, both were about twice as far off as predicting no change. Against internal photoemission, the conduction edges of insulators other than silica lay 0.5 eV too low on silicon, on average, and 0.5 eV too high on germanium. Barriers for holes were 0.7 eV too high on average, and Al₂O₃'s and HfO₂'s on silicon 0.9 to 2.3 eV too high. Nine of the alloy channels weren't compared, SiGe among them. The channel's gap, which the barrier for electrons subtracts, is unchecked, as are the density, the permittivity and the bonds.", "properties": {}}, "caveats": ["By our own rule, a cell is partly crystallised if its cations' strongest Bragg peak is over half a perfect crystal's. Glassy ones have 0.15 to 0.4 of it, and some lie between.", "The hybrid's gaps of these glasses can miss those of real films by about 2 eV either way. Silica's is 9.9 eV against a measured 8.9 (Afanas'ev and Stesmans, 2000)."], "quench_ps": 14.7, "partly_crystallised": false, "density_g_cm3": 3.367, "optical_permittivity_zz": 4.133, "gap_ev": {"r2scan": 3.431, "hse06": 4.635, "dielectric_dependent_pbe0": 5.328, "dielectric_dependent_pbe0_with_vibrations": 4.997}, "cations": {"Al": {"anions_around": 4.625, "median_bond_angstrom": 1.82}, "Ti": {"anions_around": 5.333, "median_bond_angstrom": 1.92}}, "largest_force_left_ev_angstrom": 0.047, "structure_from_learned_potential": {"lattice_angstrom": [[11.053, 0.0, 0.0], [0.0, 11.053, 0.0], [0.0, 0.0, 11.053]], "sites_fractional": [["O", 0.4373, 0.8048, 0.3434], ["O", 0.1026, 0.648, 0.8351], ["O", 0.8771, 0.2726, 0.6249], ["O", 0.2948, 0.7226, 0.674], ["Ti", 0.1912, 0.0063, 0.8711], ["Ti", 0.7599, 0.2164, 0.1457], ["Al", 0.8094, 0.4111, 0.6655], ["Ti", 0.5663, 0.3736, 0.9925], ["O", 0.3123, 0.2802, 0.9337], ["O", 0.0399, 0.9357, 0.43], ["O", 0.167, 0.0635, 0.1824], ["Ti", 0.0873, 0.4105, 0.5411], ["O", 0.124, 0.5684, 0.5949], ["O", 0.8185, 0.8032, 0.458], ["O", 0.1652, 0.9085, 0.755], ["Ti", 0.2655, 0.3882, 0.037], ["Al", 0.8489, 0.1188, 0.6382], ["O", 0.5663, 0.6257, 0.3064], ["O", 0.2407, 0.8869, 0.999], ["Al", 0.9468, 0.3477, 0.9299], ["O", 0.2139, 0.1537, 0.7659], ["Al", 0.1761, 0.6541, 0.2824], ["O", 0.5298, 0.1029, 0.7358], ["Ti", 0.393, 0.1919, 0.8031], ["O", 0.3626, 0.0394, 0.893], ["O", 0.6222, 0.7124, 0.5353], ["Ti", 0.0764, 0.5738, 0.9991], ["O", 0.8664, 0.3295, 0.0689], ["O", 0.0878, 0.4047, 0.9877], ["O", 0.4628, 0.9027, 0.116], ["O", 0.6675, 0.3699, 0.1802], ["O", 0.5198, 0.3054, 0.8424], ["O", 0.9995, 0.0613, 0.656], ["Al", 0.7724, 0.8006, 0.8336], ["O", 0.2495, 0.6879, 0.4274], ["O", 0.4818, 0.4148, 0.329], ["O", 0.9012, 0.5624, 0.0103], ["O", 0.4156, 0.7519, 0.8901], ["O", 0.8257, 0.9108, 0.932], ["Ti", 0.5396, 0.0687, 0.0852], ["Ti", 1.0, 0.6434, 0.689], ["Ti", 0.689, 0.8654, 0.5318], ["O", 0.6268, 0.2077, 0.0196], ["Ti", 0.539, 0.7831, 0.2133], ["O", 0.7044, 0.4522, 0.4344], ["O", 0.6897, 0.4872, 0.9959], ["O", 0.5806, 0.188, 0.3982], ["O", 0.6505, 0.4449, 0.676], ["Ti", 0.5862, 0.5695, 0.4624], ["O", 0.7792, 0.2225, 0.3097], ["Ti", 0.2818, 0.6419, 0.8245], ["Al", 0.9031, 0.0582, 0.9177], ["Ti", 0.1245, 0.9269, 0.1182], ["O", 0.0099, 0.7854, 0.6227], ["O", 0.2581, 0.5539, 0.9779], ["O", 0.7922, 0.0976, 0.7916], ["O", 0.8508, 0.4298, 0.823], ["Ti", 0.8993, 0.5475, 0.3948], ["Al", 0.4707, 0.0741, 0.4271], ["O", 0.8992, 0.5271, 0.5879], ["Ti", 0.067, 0.2201, 0.7175], ["Ti", 0.8083, 0.9368, 0.1441], ["O", 0.8334, 0.5434, 0.2513], ["Al", 0.4033, 0.8947, 0.9642], ["O", 0.6586, 0.0606, 0.1978], ["O", 0.2461, 0.3143, 0.1892], ["O", 0.2487, 0.4235, 0.4762], ["Ti", 0.2925, 0.8675, 0.3737], ["O", 0.3276, 0.2369, 0.374], ["O", 0.4426, 0.4238, 0.0868], ["O", 0.8493, 0.0922, 0.0678], ["Ti", 0.9424, 0.8435, 0.3517], ["Al", 0.7139, 0.0809, 0.3762], ["O", 0.9632, 0.8664, 0.1691], ["O", 0.0087, 0.6771, 0.3614], ["Al", 0.7984, 0.4702, 0.1179], ["O", 0.5045, 0.5198, 0.8723], ["O", 0.3801, 0.1014, 0.5554], ["O", 0.7646, 0.0452, 0.5316], ["Ti", 0.6435, 0.0189, 0.8015], ["Al", 0.2913, 0.1522, 0.2361], ["Ti", 0.4917, 0.4407, 0.7234], ["Al", 0.7903, 0.5677, 0.8913], ["Al", 0.4633, 0.5351, 0.212], ["Al", 0.3143, 0.3935, 0.3245], ["O", 0.4548, 0.5326, 0.5609], ["O", 0.6957, 0.8189, 0.1712], ["O", 0.0059, 0.426, 0.3964], ["O", 0.3872, 0.3053, 0.6679], ["Al", 0.5317, 0.6564, 0.9469], ["O", 0.5708, 0.9653, 0.9384], ["O", 0.4967, 0.6575, 0.1032], ["Ti", 0.0982, 0.9255, 0.5962], ["O", 0.9789, 0.2036, 0.8679], ["O", 0.6787, 0.6954, 0.9059], ["O", 0.2437, 0.9133, 0.5271], ["O", 0.353, 0.0209, 0.3278], ["Al", 0.6315, 0.3343, 0.3398], ["O", 0.073, 0.3795, 0.7156], ["O", 0.6929, 0.8787, 0.713], ["O", 0.8285, 0.977, 0.305], ["O", 0.4174, 0.1496, 0.1376], ["Ti", 0.2995, 0.2371, 0.5388], ["O", 0.8606, 0.6754, 0.7859], ["O", 0.1313, 0.2372, 0.5493], ["Ti", 0.2916, 0.6044, 0.5665], ["O", 0.3026, 0.5426, 0.2529], ["O", 0.3179, 0.5126, 0.7377], ["O", 0.5916, 0.9592, 0.4273], ["O", 0.0513, 0.0021, 0.9658], ["O", 0.1944, 0.8171, 0.2413], ["O", 0.0978, 0.6174, 0.147]]}, "structure_after_r2scan": {"lattice_angstrom": [[11.103, 0.131, 0.114], [0.131, 11.169, 0.118], [0.114, 0.118, 10.87]], "sites_fractional": [["O", 0.4587, 0.8067, 0.3421], ["O", 0.1044, 0.6496, 0.8312], ["O", 0.8782, 0.2738, 0.6332], ["O", 0.2971, 0.7148, 0.6686], ["Ti", 0.1969, 0.0181, 0.8607], ["Ti", 0.7702, 0.2072, 0.1592], ["Al", 0.8116, 0.4135, 0.6739], ["Ti", 0.5742, 0.3564, 0.0082], ["O", 0.3044, 0.2784, 0.93], ["O", 0.0261, 0.9462, 0.4393], ["O", 0.1707, 0.0668, 0.1849], ["Ti", 0.0813, 0.4199, 0.5387], ["O", 0.1146, 0.5814, 0.5818], ["O", 0.8376, 0.7629, 0.4602], ["O", 0.1831, 0.916, 0.7487], ["Ti", 0.2587, 0.3863, 0.035], ["Al", 0.8572, 0.1196, 0.6373], ["O", 0.5547, 0.6091, 0.2922], ["O", 0.2493, 0.9068, 0.9977], ["Al", 0.9461, 0.3487, 0.9433], ["O", 0.2169, 0.1672, 0.7534], ["Al", 0.1772, 0.6641, 0.2692], ["O", 0.5454, 0.1247, 0.7324], ["Ti", 0.3978, 0.2017, 0.8008], ["O", 0.3684, 0.0467, 0.8765], ["O", 0.629, 0.7071, 0.531], ["Ti", 0.073, 0.5801, 0.9923], ["O", 0.8667, 0.3296, 0.0861], ["O", 0.0841, 0.4081, 0.9948], ["O", 0.469, 0.9025, 0.109], ["O", 0.6657, 0.354, 0.1962], ["O", 0.513, 0.3235, 0.8539], ["O", 0.0079, 0.0673, 0.6635], ["Al", 0.7758, 0.7972, 0.842], ["O", 0.2639, 0.6869, 0.4132], ["O", 0.4562, 0.4062, 0.3174], ["O", 0.8949, 0.5574, 0.026], ["O", 0.4191, 0.771, 0.881], ["O", 0.8325, 0.9031, 0.9406], ["Ti", 0.5456, 0.0637, 0.0899], ["Ti", 0.0037, 0.6505, 0.6951], ["Ti", 0.7032, 0.846, 0.5325], ["O", 0.6369, 0.2006, 0.0243], ["Ti", 0.5409, 0.773, 0.2018], ["O", 0.6655, 0.4291, 0.4444], ["O", 0.6806, 0.483, 0.0074], ["O", 0.5782, 0.1782, 0.3986], ["O", 0.6527, 0.4482, 0.6881], ["Ti", 0.5828, 0.5677, 0.4537], ["O", 0.8024, 0.1886, 0.3147], ["Ti", 0.3026, 0.6275, 0.8176], ["Al", 0.9056, 0.0552, 0.9188], ["Ti", 0.1289, 0.9366, 0.1147], ["O", 0.0078, 0.7987, 0.6393], ["O", 0.2538, 0.5484, 0.9722], ["O", 0.7989, 0.0901, 0.793], ["O", 0.8489, 0.429, 0.8339], ["Ti", 0.9086, 0.5764, 0.4016], ["Al", 0.4729, 0.0641, 0.4397], ["O", 0.8949, 0.5267, 0.5855], ["Ti", 0.0608, 0.2322, 0.7191], ["Ti", 0.8078, 0.9263, 0.1416], ["O", 0.8178, 0.5474, 0.2742], ["Al", 0.4084, 0.9064, 0.9558], ["O", 0.661, 0.0493, 0.2044], ["O", 0.2415, 0.3086, 0.1884], ["O", 0.2451, 0.4275, 0.4788], ["Ti", 0.3056, 0.8637, 0.3672], ["O", 0.3116, 0.2326, 0.3809], ["O", 0.4385, 0.4216, 0.0769], ["O", 0.8518, 0.0835, 0.072], ["Ti", 0.9477, 0.8469, 0.354], ["Al", 0.7152, 0.0686, 0.3858], ["O", 0.9685, 0.8754, 0.1722], ["O", 0.0265, 0.6847, 0.3472], ["Al", 0.7923, 0.468, 0.1375], ["O", 0.4764, 0.5598, 0.8376], ["O", 0.3743, 0.0964, 0.5646], ["O", 0.7766, 0.04, 0.5373], ["Ti", 0.6487, 0.021, 0.7885], ["Al", 0.2947, 0.1494, 0.2389], ["Ti", 0.4922, 0.4452, 0.7161], ["Al", 0.7877, 0.5644, 0.9043], ["Al", 0.4448, 0.531, 0.2007], ["Al", 0.2953, 0.3891, 0.3228], ["O", 0.4546, 0.5347, 0.5558], ["O", 0.6975, 0.8067, 0.1605], ["O", 0.0105, 0.4463, 0.3911], ["O", 0.3992, 0.3059, 0.6584], ["Al", 0.526, 0.6679, 0.937], ["O", 0.578, 0.9756, 0.9318], ["O", 0.4804, 0.6569, 0.0935], ["Ti", 0.0994, 0.9299, 0.5975], ["O", 0.9767, 0.2078, 0.8754], ["O", 0.6781, 0.6934, 0.9127], ["O", 0.24, 0.9071, 0.5139], ["O", 0.3657, 0.0201, 0.3297], ["Al", 0.5952, 0.3292, 0.3454], ["O", 0.0648, 0.3903, 0.7176], ["O", 0.7019, 0.87, 0.7125], ["O", 0.8121, 0.9453, 0.3165], ["O", 0.4213, 0.1503, 0.1346], ["Ti", 0.2918, 0.2331, 0.549], ["O", 0.8624, 0.6696, 0.7954], ["O", 0.1211, 0.2492, 0.5475], ["Ti", 0.2865, 0.6005, 0.5585], ["O", 0.283, 0.5366, 0.2391], ["O", 0.3016, 0.5003, 0.7238], ["O", 0.5964, 0.9546, 0.4514], ["O", 0.0553, 0.0032, 0.9586], ["O", 0.2043, 0.8268, 0.2383], ["O", 0.103, 0.6566, 0.1225]]}, "run_times": ["r²SCAN and HSE06 on the channel's crystal in our DFT code (8 atoms): 26 s on 16 vCPUs (Intel Xeon).", "melt, quench and vibrations of the glass with PET-MAD, 6 runs (112 atoms): 2,667 to 2,996 s each on 4 vCPUs (AMD EPYC).", "r²SCAN relaxation of the glass in our DFT code, 6 runs (112 atoms): 187 to 575 s each on 16 vCPUs (AMD EPYC, Intel Xeon).", "levels of the glass in our DFT code, once with HSE06 and twice with dielectric-dependent PBE0, 6 runs (112 atoms): 313 to 1,207 s each on 16 vCPUs (AMD EPYC, Intel Xeon).", "melt and quench of the insulator on the channel with PET-MAD, 10 runs (230 atoms): 510 to 1,235 s each on 16 vCPUs (AMD EPYC, Intel Xeon).", "r²SCAN relaxation of the stack in our DFT code, 10 runs (230 atoms): 140 to 668 s each on 16 vCPUs (AMD EPYC, Intel Xeon)."]}